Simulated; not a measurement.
{"formula": "Rb6NbI12", "space_group": "R-3", "property": "Bader charges", "method": {"name": "r²SCAN+rVV10, with Bader's analysis of the density", "program": "our DFT code", "known_error": "In our tests on over 100 crystals, our DFT code's and VASP's mean charges of an element differed by 0.01 e in the median, and by about 0.3 e at most, in perchlorates, where our DFT code's match a calculation with all the electrons."}, "notes": ["Sites are numbered by element in the order of the structure's list, and are given only where an element's atoms differ by 0.05 e or more.", "A Bader charge is not an oxidation state: in a salt it's usually smaller, and in an alloy it also counts how the atoms share the space.", "Our own script averages the atoms' charges, and gives any maximum of the density on a bond between two like atoms of a non-metal or metalloid to those atoms.", "Electrons between the atoms, as in an electride, count as an atom's unless the density has a maximum there.", "The values leave out spin–orbit coupling.", "The remaining notes are on the crystal's structure and ground state.", "Without a U, r²SCAN+rVV10 can turn an insulating oxide or halide with moments into a metal.", "r²SCAN+rVV10 can give a metal moments that are too large, or that the real one lacks, and can choose the wrong order."], "values": {"mean_charges_e": {"Rb": 0.83, "Nb": 1.81, "I": -0.57}, "charges_of_unlike_sites_e": {"I1": -0.67, "I2": -0.47}, "mean_basin_volumes_Å3": {"Rb": 29.8, "Nb": 14.3, "I": 55.3}}, "structure": {"cell": {"a": 13.819, "c": 18.662}, "sites": [["Rb", "18f", 0.0669, 0.2799, 0.6086], ["Nb", "3a", 0, 0, 0], ["I", "18f", 0.0679, 0.287, 0.4182], ["I", "18f", 0.0849, 0.8976, 0.9122]], "relaxed_in": "r²SCAN+rVV10", "starting_structure": "a calculated one from the Alexandria database"}, "ground_state": {"method": "r²SCAN+rVV10", "program": "our DFT code", "energy_above_hull_meV_per_atom": 142, "magnetic_order": "ferromagnetic"}, "notes_on_the_results": {"notes": ["The basins leave out 17% of the cell, where the density is under 0.001 electrons per bohr³.", "The remaining notes are on the crystal's structure and ground state.", "The ground state's Fermi level lies less than 0.1 eV below a gap of about 0.6 eV, with 1 hole between them for every 19 atoms."]}, "run_times": {"this_property": ["Our DFT code, r²SCAN+rVV10 single point with Bader charges (19 atoms, 108 k-points, spin-polarised): 1.9 min on 16 vCPUs (Intel Xeon)."]}}